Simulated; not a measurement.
{"formula": "TiIrO4", "space_group": "Pc", "property": "band gap and magnetic moments under pressure", "method": {"name": "r²SCAN, from cells of slightly less and more volume with the shape and atoms relaxed, at 0 K", "program": "dft", "known_error": "In our tests of r²SCAN on nine mostly stiff crystals without moments, the gap's dE/d ln V was on average 1.0 eV from the measured one and its dE/dP 7 meV per GPa, though a soft crystal's error per GPa can be many times that, and those tests say nothing of a magnet's slopes."}, "notes": ["The remaining notes are on the crystal's structure and ground state.", "The magnetic orders were compared without spin–orbit coupling, which is strong on Ir, and can change which is lowest.", "r²SCAN can choose the wrong magnetic order, or give one to a crystal that really has none."], "caution": "Some of these results are doubtful; see the notes after them.", "structure": {"cell": {"a": 5.492, "b": 9.224, "c": 5.503, "beta": 114.04}, "sites": [["Ti", "2a", 0, 0.1213, 0], ["Ti", "2a", 0.4773, 0.3708, 0.9505], ["Ir", "2a", 0.4986, 0.1271, 0.4768], ["Ir", "2a", 0.9937, 0.3777, 0.489], ["O", "2a", 0.1372, 0.2279, 0.3287], ["O", "2a", 0.1508, 0.2734, 0.8436], ["O", "2a", 0.3421, 0.0236, 0.1188], ["O", "2a", 0.3526, 0.4781, 0.635], ["O", "2a", 0.6418, 0.2778, 0.3243], ["O", "2a", 0.6551, 0.2225, 0.8342], ["O", "2a", 0.8366, 0.4731, 0.1329], ["O", "2a", 0.8519, 0.0282, 0.6423]], "relaxed_in": "r²SCAN", "starting_structure": "a calculated one from the Alexandria database"}, "values": {"gap_slope_with_pressure_meV_per_GPa": -3.2, "gap_slope_with_log_volume_eV": 0.82, "least_direct_gap_slope_with_log_volume_eV": 0.5, "log_moment_slope_with_log_volume": 0.79, "hydrostatic_bulk_modulus_GPa": 257}, "ground_state": {"method": "r²SCAN", "program": "dft", "energy_above_hull_meV_per_atom": 67, "band_gap_eV": 0.09, "band_gap_with_spin_orbit_eV": 0.0, "magnetic_order": "antiferromagnetic"}, "notes_on_the_results": {"notes": ["With 1% less and more volume (steps of 0.01 in ln V), and the shape and atoms relaxed, in the same magnetic order, the pressure changes by +2.63 and −2.50 GPa, which is a bulk modulus of 257 GPa. Each 1% of volume changes a by 0.34%, b by 0.33% and c by 0.34%, and the angles too.", "The r²SCAN gap changes by −8 meV when squeezed and by +8 meV when stretched, so dE/d ln V is 0.82 eV and dE/dP is −3.2 meV per GPa.", "The least direct gap changes by −5 meV when squeezed and by +5 meV when stretched, so its dE/d ln V is 0.50 eV and its dE/dP is −2.0 meV per GPa.", "The integral of the spin density's size, which is 0.14 μB per atom, changes by −0.79% when squeezed and by +0.79% when stretched, so d ln m/d ln V is 0.79.", "A slope of under 1 eV in the volume is within the method's error, so even its sign is unsure.", "Spin–orbit coupling closes the gap in r²SCAN, so these values, which leave it out, may be far off.", "The remaining notes are on the crystal's structure and ground state.", "The crystal's relaxation began in space group I4_1md with 12 atoms in the primitive cell, and didn't keep that symmetry.", "Against the structure on which the magnetic orders were first compared, the lowest one's relaxation shifts atoms by up to 0.14 Å.", "Without a U, the gap in r²SCAN of a compound with moments on an open d shell can be several times too narrow."]}, "run_times": {"this_property": ["r²SCAN relaxation in a fixed cell, 11 runs (48 atoms, 80 k-points, spin-polarised): from 1.7 min (4 steps) to 4.6 min (6 steps) on 16 vCPUs (AMD EPYC), summing to 34 min.", "r²SCAN single point with band energies, 3 runs (48 atoms, 80 k-points, bands at 143 k-points, spin-polarised): 2.6 to 3.1 min each on 16 vCPUs (AMD EPYC), summing to 8.8 min.", "Together these used 11 vCPU-hours."]}}